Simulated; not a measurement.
{"formula": "Sr3CuRhO6", "space_group": "C2/c", "property": "electric field gradients and quadrupole couplings", "method": {"name": "r²SCAN", "program": "dft", "known_error": "In our tests on 74 crystals, none a known magnet or with a U, 83 quadrupole couplings lay typically 10% from the measured ones, but small ones can be far off, and in four salts with nearly degenerate d orbitals Fe's Mössbauer splittings were mostly 1.6 to 3 times too large."}, "notes": ["The gradients are for atoms at rest. Vzz is the tensor's principal value of largest size. A coupling is the size of eQVzz/h, for the isotope's tabulated quadrupole moment Q (Stone, IAEA, INDC(NDS)-0833, 2021). A site's number counts its element's sites in the structure's order.", "The gradients are those of the magnetic state, whose order, uneven filling of the orbitals or slight distortion can give a site a gradient or an asymmetry that the structure's symmetry forbids. Where it makes a site's atoms differ, the largest is given. An NQR line leaves out the hyperfine field of that order, which would split it.", "The remaining notes are on the crystal's structure and ground state.", "r²SCAN can choose the wrong magnetic order, or give one to a crystal that really has none."], "caution": "Some of these results are doubtful; see the notes after them.", "values": {"sites": {"Sr1": {"Vzz_1e21_V_per_m2": -4.66, "asymmetry": 0.94, "isotope": "87Sr", "quadrupole_coupling_size_MHz": 34.4, "highest_NQR_line_MHz": 5.29}, "Sr2": {"Vzz_1e21_V_per_m2": 5.43, "asymmetry": 0.22, "isotope": "87Sr", "quadrupole_coupling_size_MHz": 40.1, "highest_NQR_line_MHz": 6.65}, "Cu": {"Vzz_1e21_V_per_m2": -6.41, "asymmetry": 0.27, "Vzz_axis": "along b", "isotope": "63Cu", "quadrupole_coupling_size_MHz": 34.1, "highest_NQR_line_MHz": 17.2}, "Rh": {"Vzz_1e21_V_per_m2": -13.9, "asymmetry": 0.47}, "O1": {"Vzz_1e21_V_per_m2": -6.15, "asymmetry": 0.77, "isotope": "17O", "quadrupole_coupling_size_MHz": 3.81, "highest_NQR_line_MHz": 1.05}, "O2": {"Vzz_1e21_V_per_m2": 7.77, "asymmetry": 0.57, "isotope": "17O", "quadrupole_coupling_size_MHz": 4.81, "highest_NQR_line_MHz": 1.37}, "O3": {"Vzz_1e21_V_per_m2": -7.7, "asymmetry": 0.57, "isotope": "17O", "quadrupole_coupling_size_MHz": 4.77, "highest_NQR_line_MHz": 1.35}}}, "structure": {"cell": {"a": 9.214, "b": 9.7, "c": 6.709, "beta": 91.97}, "sites": [["Sr", "4e", 0, 0.1044, 0.25], ["Sr", "8f", 0.1869, 0.4249, 0.3759], ["Cu", "4e", 0, 0.6907, 0.25], ["Rh", "4c", 0.25, 0.25, 0], ["O", "8f", 0.0574, 0.3403, 0.0355], ["O", "8f", 0.1447, 0.0766, 0.9295], ["O", "8f", 0.211, 0.3167, 0.7139]], "relaxed_in": "r²SCAN", "starting_structure": "a calculated one from the Materials Project"}, "ground_state": {"method": "r²SCAN", "program": "dft", "energy_above_hull_meV_per_atom": 0, "magnetic_order": "ferrimagnetic"}, "notes_on_the_results": {"notes": ["By Löwdin's projections, Cu's d orbitals hold 9.32 electrons, and dxy + dx²−y² − (dxz + dyz)/2 − dz² is −0.52, with z along the axis of Vzz. These counts move charge from anions to cations, so they compare only between sites with like neighbours, and to about 0.03 electron. A positive imbalance makes Vzz more positive, but uneven p orbitals, which aren't counted, often outweigh it.", "Where the asymmetry is near 1, Vzz's sign and axis say little.", "The remaining notes are on the crystal's structure and ground state.", "Without a U, the gap in r²SCAN of a compound with moments on an open d shell can be several times too narrow.", "The ground state leaves out spin–orbit coupling, which is strong on Rh, and can change or remove the moments, and with them the order and any gap."]}, "run_times": {"this_property": ["r²SCAN single point with electric field gradients (22 atoms, 360 k-points, spin-polarised): 74 s on 16 vCPUs (AMD EPYC).", "r²SCAN single point (22 atoms, 360 k-points, spin-polarised): 2.1 min on 16 vCPUs (AMD EPYC).", "Together these used 54 vCPU-minutes."]}}